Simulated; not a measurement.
{"formula": "GaCrGeO6", "space_group": "P4_2nm", "property": "lattice thermal conductivity", "of": {"temperature_K": 300}, "method": {"name": "the phonons' Boltzmann equation with three-phonon, four-phonon and isotope scattering but none by electrons or spins, and wave-like tunnelling between branches, on forces from r²SCAN+U", "program": "The DFT code, phono3py 4.13 and FourPhonon 1.3, with our own scripts for the force constants", "known_error": "In our test of r²SCAN near 300 K on 44 crystals that are bonded in three dimensions, it lay typically 13% above single crystals' measured values and 50% above polycrystals', and one in ten was off by a factor of 2. None of those was a metal or a magnet, or held hydrogen."}, "notes": ["The conductivity is a mean over directions, for the perfect lattice as it is at 0 K, whether or not that survives to this temperature.", "The force constants were fitted to the forces in 78 randomly displaced supercells, without the long-range forces of Born charges, which need a gap.", "The forces are those of the ferromagnetic state that was calculated, at 0 K. Heat that the spins carry is left out, and so is their scattering of phonons. That scattering would lower the lattice's part, above all where the spins are disordered.", "The strongest bonds set the cubic forces' share, which says little of a loosely held atom.", "The carriers' medians are weighted by the heat that each mode carries, and that of the free path needn't be the product of the other two. These medians follow whichever modes still carry the heat, so more scattering can raise them.", "Branches are counted from the lowest at each wavevector.", "The phonons' mesh has 405 wavevectors, and a listed mode's share of the heat is that of all its equivalent wavevectors together. The modes nearest Γ also stand for the longer waves that the mesh misses, so their shares, and those of the lowest frequencies, depend on the mesh.", "Tunnelling between branches is in the conductivity, and is left out of the shares of the heat and of the medians.", "The crystal is taken as perfectly ordered, and any mixing of its elements on one kind of site, as in a solid solution, would usually lower the conductivity, and greatly if their masses differ widely.", "The heat capacity and the diffusivity too are the vibrations' alone.", "The supercells' electrons are smeared by 0.2 eV, which weakens any anomaly that comes from the Fermi surface.", "Wavevectors q are in the reciprocal axes of the conventional cell.", "The remaining notes are on the crystal's structure and ground state.", "r²SCAN+U can choose the wrong magnetic order, or give one to a crystal that really has none."], "caution": "Some of these results are doubtful; see the notes after them.", "structure": {"cell": {"a": 4.425, "c": 8.733}, "sites": [["Ga", "2a", 0, 0, 0], ["Cr", "2a", 0, 0, 0.3337], ["Ge", "2a", 0, 0, 0.667], ["O", "4c", 0.1889, 0.1889, 0.4978], ["O", "4c", 0.1996, 0.1996, 0.1717], ["O", "4c", 0.2031, 0.2031, 0.8274]], "relaxed_in": "r²SCAN+U (U = 1 eV on Cr)", "starting_structure": "a calculated one from the Alexandria database"}, "values": {"conductivity_W_per_m_K": 11, "conductivity_by_axis_W_per_m_K": {"a": 9.9, "b": 9.9, "c": 13}, "isotopically_pure_conductivity_W_per_m_K": 11, "conductivity_in_100_nm_grains_W_per_m_K": 7.6, "conductivity_by_axis_within_one_100_nm_grain_W_per_m_K": {"a": 7.2, "b": 7.2, "c": 8.2}, "frequency_below_which_heat_is_carried_in_100_nm_grains_cm-1": {"50%": 132, "90%": 279}, "percent_of_heat_by_the_lowest_three_branches_in_100_nm_grains": 52, "lattice_thermal_diffusivity_mm2_per_s": 3.5, "isochoric_heat_capacity_MJ_per_m3_K": 3.14, "heat_carriers": {"median_free_path_nm": 27, "median_speed_km_per_s": 4.4, "median_lifetime_ps": 5.4, "percent_of_heat_capacity_that_carries_half_the_heat": 0.9}, "frequency_below_which_heat_is_carried_cm-1": {"50%": 99, "90%": 244}, "percent_of_heat_by_frequency_cm-1": {"0 to 50": 15, "50 to 100": 35, "100 to 150": 20, "150 to 200": 13, "200 to 250": 7, "250 to 300": 4, "300 to 350": 2, "over 350": 4}, "percent_of_heat_by_branch": {"1": 23, "2": 21, "3": 21, "4": 5, "5": 5, "6": 1, "7 to 54": 24}, "modes_that_carry_the_most_heat": [{"branch": 3, "at": "q = (0, 0, 1/5)", "equivalent_wavevectors": 2, "frequency_cm-1": 70, "speed_km_per_s": 9.1, "lifetime_ps": 37, "percent_of_heat": 5.8}, {"branch": 3, "at": "q = (1/9, 0, 1/5)", "equivalent_wavevectors": 8, "frequency_cm-1": 94, "speed_km_per_s": 8.1, "lifetime_ps": 12, "percent_of_heat": 5.7}, {"branch": 1, "at": "q = (1/9, 0, 0)", "equivalent_wavevectors": 4, "frequency_cm-1": 40, "speed_km_per_s": 4.6, "lifetime_ps": 54, "percent_of_heat": 5.2}, {"branch": 3, "at": "q = (1/9, 0, 0)", "equivalent_wavevectors": 4, "frequency_cm-1": 60, "speed_km_per_s": 6.9, "lifetime_ps": 16, "percent_of_heat": 3.3}, {"branch": 2, "at": "q = (1/9, 0, 1/5)", "equivalent_wavevectors": 8, "frequency_cm-1": 62, "speed_km_per_s": 5.4, "lifetime_ps": 12, "percent_of_heat": 2.6}, {"branch": 1, "at": "q = (0, 0, 1/5)", "equivalent_wavevectors": 2, "frequency_cm-1": 36, "speed_km_per_s": 4.5, "lifetime_ps": 61, "percent_of_heat": 2.5}, {"branch": 2, "at": "q = (0, 0, 1/5)", "equivalent_wavevectors": 2, "frequency_cm-1": 36, "speed_km_per_s": 4.5, "lifetime_ps": 61, "percent_of_heat": 2.5}, {"branch": 1, "at": "q = (1/9, 0, 1/5)", "equivalent_wavevectors": 8, "frequency_cm-1": 48, "speed_km_per_s": 4.1, "lifetime_ps": 19, "percent_of_heat": 2.3}], "heat_capacity_weighted_anharmonic_linewidth_percent_of_frequency": 2.1, "cubic_forces_at_classical_thermal_displacements_percent_of_harmonic": 14, "four_phonon_percent_of_heat_carrying_phonons_scattering": 5, "tunnelling_percent_of_conductivity": 6}, "ground_state": {"method": "r²SCAN+U", "program": "dft", "energy_above_hull_meV_per_atom": 91, "magnetic_order": "ferromagnetic", "kind_of_order_is_decided_in_this_method": false}, "notes_on_the_results": {"notes": ["In r²SCAN+U the crystal has no gap, or one of under 0.1 eV. Heat that electrons carry, which is most of a good metal's, is left out, and so is their scattering of phonons. In our test, InAs, InSb and black phosphorus, whose calculated gaps are under 0.1 eV, came within 13% of their measured conductivities. Cu, TiC and θ-TaN came within 15% of the lattice's part in published calculations that have that scattering, but W was 4 times as high. Al was about 2 to 3.5 times as high as published even without it. TiN, HfN, TaC and NbC, which were checked for their high values, were 4 to 9 times as high as published lattice parts.", "The conductivity would be 5% higher without four-phonon scattering, and 1% higher in the relaxation-time approximation.", "Our own correction for the longest sound waves, which phono3py's mesh samples poorly, gives 14% of the conductivity.", "The grains' walls are taken to scatter every phonon. The conductivity in grains includes 0.66 W/(m K) of tunnelling, which was calculated again with the walls' scattering added to the modes' widths. The values by axis within one grain include tunnelling.", "Tunnelling isn't calculated again for the mean values without four-phonon scattering and with one isotope of each element, but is held at 0.66 W/(m K).", "By the fitted force constants, the lowest optical mode at Γ is 125 cm⁻¹, moving the atoms mostly perpendicular to c, with 41% of its kinetic energy on Cr, 27% on Ga and 26% on Ge; and the lowest mode of the waves that double the cell, at M, is 77 cm⁻¹, moving the atoms mostly perpendicular to c, with 35% of its kinetic energy on Ga, 30% on Ge and 27% on Cr. A mode can be low because its atoms are heavy, so these shares needn't show which atom is held most loosely.", "A separate calculation of its harmonic spectrum, by frozen waves, found no imaginary mode at its own wavevectors.", "The remaining notes are on the crystal's structure and ground state.", "The magnetic order is undecided, since the lowest states are too close to rank with confidence.", "The crystal comes out as a metal with its U, which suits insulators: a U favours moments, and an order of charges or orbitals that would open a gap can be missed."]}, "run_times": {"this_property": ["Drawing of randomly displaced supercells: 3 s on 4 vCPUs (AMD EPYC).", "r²SCAN+U single point, 82 runs (spin-polarised): from 47 s (54 atoms, 36 k-points) to 5.3 min (90 atoms, 4×4×4 k-mesh) on 16 vCPUs, summing to 2.6 h.", "phono3py and FourPhonon, phonon Boltzmann transport with three-phonon scattering and randomly sampled four-phonon processes, after a fit of force constants to given forces (18 atoms, 405 three-phonon q-points): 3.0 min on 16 vCPUs (AMD EPYC).", "Together these used 43 vCPU-hours."]}}